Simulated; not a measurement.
{"material": "amorphous Hf₀.₅Zr₀.₅O₁.₄₅N₀.₃₆ on Si", "family": "amorphous insulators on silicon, germanium and other cubic channels", "design": {"channel": "Si", "host": "Zr", "guest": "Hf", "share": 0.5, "nitrogen": 0.2}, "what": "one periodic stack of partly crystallised Hf₀.₅Zr₀.₅O₁.₄₅N₀.₃₆ and Si(001), with two interfaces", "formula": "Hf20Zr20N18O69Si88", "method": "A stack is periodic, with two abrupt interfaces on Si(001), and has no native oxide, interlayer, hydrogen or fixed charge. The insulator has just enough extra anions to take the electrons of the faces' cut bonds. The insulator was melted and quenched between the faces by the learned potential PET-MAD, with every mass set to 25 u, under restraints that keep the channel whole, its back bonds free of anions, the anions apart and the film unpolarised. Then r²SCAN relaxed it for up to about eight steps at one k-point, with the channel's inner planes held, and lined up the two sides by the potentials at their atoms. The insulator's edges are medians over 6 cells of the glass alone, which PET-MAD quenched and r²SCAN relaxed. They are from PBE0 with 1/ε∞ of exact exchange, in one snapshot of PET-MAD's zero-point and 300 K vibrations. The channel's edges are HSE06's at r²SCAN's lattice, with the valence edge raised as spin–orbit coupling raises r²SCAN's. The code is our DFT code, but for the channel's lattice and spin–orbit shift and the glass's ε∞, which are VASP's.", "check_against_measurements": {"summary": "This method failed its check, against internal photoemission from one group on 12 channels and photoemission from seven groups on silicon. Between channels, a change in the insulator's conduction edge over the channel's valence edge was 0.68 eV off (root mean square), where 0.5 was allowed and predicting no change gives 0.70. A change of insulator was 0.69 eV off for electrons, against 0.64, and 0.87 for holes, against 0.92. Without silica, both were about twice as far off as predicting no change. Against internal photoemission, the conduction edges of insulators other than silica lay 0.5 eV too low on silicon, on average, and 0.5 eV too high on germanium. Barriers for holes were 0.7 eV too high on average, and Al₂O₃'s and HfO₂'s on silicon 0.9 to 2.3 eV too high. Nine of the alloy channels weren't compared, SiGe among them. The channel's gap, which the barrier for electrons subtracts, is unchecked, as are the density, the permittivity and the bonds.", "properties": {}}, "caveats": ["The potential feels no long-range field, and it sets where the ions near the interface end up, and so the interface's dipole. Melting eight pairs again in r²SCAN moved their mean barriers by up to 0.7 eV, and the standard errors leave that out.", "A stack has a gap if r²SCAN gives it over 0.3 eV at its one k-point. The others are averaged in, and the mean is unsound if they are the majority.", "By our own rule, a cell is partly crystallised if its cations' strongest Bragg peak is over half a perfect crystal's. Glassy ones have 0.15 to 0.4 of it, and some lie between.", "The hybrid's gaps of these glasses can miss those of real films by about 2 eV either way. Silica's is 9.9 eV against a measured 8.9 (Afanas'ev and Stesmans, 2000)."], "against_photoemission": "This very pair wasn't compared. In the check's Al₂Hf₂O₇ on Si, the insulator's conduction edge over the channel's valence edge is 0.76 eV below one group's measured value, and the barrier for holes is 1.77 eV above one group's measured value. In the check's HfO₂ on Si, the insulator's conduction edge over the channel's valence edge is 0.65 eV below the median of 3 series of measurements (whose values span 0.1 eV), and the barrier for holes is 1.12 eV above the median of 6 series of measurements (whose values span 0.6 eV). In the check's Hf₀.₇Si₀.₃O₂ on Si, the insulator's conduction edge over the channel's valence edge is 0.37 eV below the median of 2 series of measurements (whose values span 0.5 eV), and the barrier for holes is 1.20 eV above the median of 2 series of measurements (whose values span 0.6 eV). In the check's Hf₀.₉Si₀.₁O₂ on Si, the insulator's conduction edge over the channel's valence edge is 0.25 eV below one group's measured value, and the barrier for holes is 0.63 eV above one group's measured value. In the check's ZrO₂ on Si, the insulator's conduction edge over the channel's valence edge is 0.57 eV below the median of 3 series of measurements (whose values span 1.0 eV), and the barrier for holes is 0.30 eV above the median of 3 series of measurements (whose values span 0.6 eV). Nitrogen moves the valence edge, and this design may miss by another amount.", "this_stack": {"electron_barrier_ev": 1.27, "hole_barrier_ev": 1.92, "r2scan_gap_at_one_k_point_ev": 0.634}, "mean_of_all_stacks": {"electron_barrier_ev": 1.124, "hole_barrier_ev": 2.072, "percent_with_a_gap": 80.0}, "partly_crystallised": true, "strongest_bragg_peak_of_the_cations": 0.62, "mean_atom_of_the_channel_faces": {"bonds_to_insulator_anions": 1.938, "bonds_to_insulator_cations": 0.0, "bonds_along_the_face": 0.0, "share_with_under_four_bonds": 0.062}, "largest_force_left_ev_angstrom": 0.869, "quench_ps": 13.8, "structure_from_learned_potential": {"lattice_angstrom": [[10.88, 0.0, 0.0], [0.0, 10.88, 0.0], [0.0, 0.0, 29.918]], "sites_fractional": [["Si", 0.9754, 0.0027, 0.4549], ["Si", 0.284, 0.2978, 0.4464], ["Si", 0.0227, 0.5198, 0.4538], ["Si", 0.2301, 0.7288, 0.4592], ["Si", 0.525, 0.0136, 0.4553], ["Si", 0.7207, 0.2301, 0.4488], ["Si", 0.4635, 0.4948, 0.4583], ["Si", 0.7861, 0.7751, 0.4569], ["Si", 0.1218, 0.3776, 0.4069], ["Si", 0.3782, 0.1273, 0.4124], ["Si", 0.1264, 0.8832, 0.4156], ["Si", 0.3659, 0.6284, 0.4083], ["Si", 0.6104, 0.3834, 0.412], ["Si", 0.8673, 0.1276, 0.4048], ["Si", 0.6291, 0.8689, 0.4111], ["Si", 0.8793, 0.6283, 0.4098], ["Si", 0.9991, 0.2493, 0.3626], ["Si", 0.2495, 0.0026, 0.3667], ["Si", 0.0056, 0.7554, 0.3653], ["Si", 0.2502, 0.5011, 0.362], ["Si", 0.4992, 0.2527, 0.3641], ["Si", 0.7467, 0.9947, 0.3625], ["Si", 0.5, 0.7489, 0.3649], ["Si", 0.7473, 0.5016, 0.3662], ["Si", 0.125, 0.125, 0.3182], ["Si", 0.375, 0.375, 0.3182], ["Si", 0.125, 0.625, 0.3182], ["Si", 0.375, 0.875, 0.3182], ["Si", 0.625, 0.125, 0.3182], ["Si", 0.875, 0.375, 0.3182], ["Si", 0.625, 0.625, 0.3182], ["Si", 0.875, 0.875, 0.3182], ["Si", 0.0, 0.0, 0.2727], ["Si", 0.25, 0.25, 0.2727], ["Si", 0.0, 0.5, 0.2727], ["Si", 0.25, 0.75, 0.2727], ["Si", 0.5, 0.0, 0.2727], ["Si", 0.75, 0.25, 0.2727], ["Si", 0.5, 0.5, 0.2727], ["Si", 0.75, 0.75, 0.2727], ["Si", 0.125, 0.375, 0.2273], ["Si", 0.375, 0.125, 0.2273], ["Si", 0.125, 0.875, 0.2273], ["Si", 0.375, 0.625, 0.2273], ["Si", 0.625, 0.375, 0.2273], ["Si", 0.875, 0.125, 0.2273], ["Si", 0.625, 0.875, 0.2273], ["Si", 0.875, 0.625, 0.2273], ["Si", 0.0, 0.25, 0.1818], ["Si", 0.25, 0.0, 0.1818], ["Si", 0.0, 0.75, 0.1818], ["Si", 0.25, 0.5, 0.1818], ["Si", 0.5, 0.25, 0.1818], ["Si", 0.75, 0.0, 0.1818], ["Si", 0.5, 0.75, 0.1818], ["Si", 0.75, 0.5, 0.1818], ["Si", 0.125, 0.125, 0.1364], ["Si", 0.375, 0.375, 0.1364], ["Si", 0.125, 0.625, 0.1364], ["Si", 0.375, 0.875, 0.1364], ["Si", 0.625, 0.125, 0.1364], ["Si", 0.875, 0.375, 0.1364], ["Si", 0.625, 0.625, 0.1364], ["Si", 0.875, 0.875, 0.1364], ["Si", 0.0027, 0.9991, 0.0903], ["Si", 0.2491, 0.247, 0.0897], ["Si", 0.9994, 0.5022, 0.0901], ["Si", 0.2458, 0.7491, 0.0906], ["Si", 0.5015, 0.0029, 0.0899], ["Si", 0.747, 0.2481, 0.0891], ["Si", 0.5046, 0.4984, 0.0901], ["Si", 0.7471, 0.7481, 0.0897], ["Si", 0.1219, 0.373, 0.0453], ["Si", 0.3731, 0.1211, 0.0424], ["Si", 0.1194, 0.8686, 0.043], ["Si", 0.3714, 0.6207, 0.0472], ["Si", 0.6264, 0.3756, 0.041], ["Si", 0.8734, 0.1185, 0.0452], ["Si", 0.6291, 0.8815, 0.0438], ["Si", 0.8676, 0.6184, 0.0434], ["Si", 0.986, 0.2546, 0.0013], ["Si", 0.2704, 0.9668, 0.9986], ["Si", 0.9709, 0.7604, 0.9985], ["Si", 0.2671, 0.4775, 0.0007], ["Si", 0.4788, 0.2682, 0.998], ["Si", 0.7825, 0.9732, 0.995], ["Si", 0.4836, 0.7634, 0.0061], ["Si", 0.7824, 0.4656, 0.9928], ["O", 0.2607, 0.1946, 0.6704], ["O", 0.2555, 0.9834, 0.7174], ["O", 0.3775, 0.8567, 0.9805], ["O", 0.5089, 0.6136, 0.6516], ["O", 0.3841, 0.3606, 0.8281], ["O", 0.7037, 0.7697, 0.8783], ["Zr", 0.8449, 0.8861, 0.8988], ["O", 0.4037, 0.0544, 0.7798], ["O", 0.1331, 0.7991, 0.6557], ["Hf", 0.3319, 0.1733, 0.8259], ["Hf", 0.6459, 0.7317, 0.8115], ["O", 0.3542, 0.8023, 0.6017], ["Hf", 0.9092, 0.1047, 0.8277], ["O", 0.876, 0.8947, 0.4684], ["O", 0.0131, 0.0258, 0.8796], ["N", 0.2306, 0.7876, 0.7934], ["Zr", 0.8637, 0.7421, 0.563], ["O", 0.5921, 0.1505, 0.7355], ["O", 0.4845, 0.9368, 0.7089], ["O", 0.5531, 0.6938, 0.9659], ["Hf", 0.2025, 0.6407, 0.7245], ["N", 0.7595, 0.0356, 0.8567], ["O", 0.2269, 0.5234, 0.9504], ["Hf", 0.5733, 0.3815, 0.8395], ["N", 0.1441, 0.5659, 0.5865], ["O", 0.7612, 0.1427, 0.6556], ["N", 0.2046, 0.5145, 0.8616], ["O", 0.9565, 0.5106, 0.8712], ["N", 0.0109, 0.669, 0.7304], ["Zr", 0.1035, 0.9703, 0.6815], ["N", 0.1099, 0.3096, 0.5686], ["O", 0.6759, 0.7732, 0.6623], ["O", 0.5238, 0.5928, 0.4927], ["O", 0.1455, 0.2051, 0.8292], ["O", 0.049, 0.1507, 0.7109], ["Hf", 0.4045, 0.1207, 0.715], ["O", 0.531, 0.8911, 0.8115], ["O", 0.8121, 0.6587, 0.7839], ["O", 0.2204, 0.7611, 0.8838], ["N", 0.6321, 0.3959, 0.6368], ["O", 0.6247, 0.1232, 0.4649], ["Zr", 0.3144, 0.4104, 0.9042], ["O", 0.2637, 0.0008, 0.8599], ["Hf", 0.7248, 0.2524, 0.6011], ["Hf", 0.2618, 0.4413, 0.552], ["O", 0.2973, 0.2496, 0.757], ["O", 0.5744, 0.8084, 0.5709], ["N", 0.575, 0.4076, 0.7717], ["Hf", 0.7466, 0.938, 0.649], ["O", 0.3986, 0.5582, 0.5739], ["Zr", 0.6044, 0.622, 0.908], ["N", 0.0338, 0.8171, 0.5557], ["Hf", 0.1748, 0.7476, 0.594], ["O", 0.7452, 0.5164, 0.9409], ["Hf", 0.0762, 0.3812, 0.8341], ["Zr", 0.6262, 0.0429, 0.7926], ["O", 0.4739, 0.6837, 0.7883], ["Hf", 0.0787, 0.6357, 0.9002], ["Zr", 0.6291, 0.127, 0.9027], ["Zr", 0.9499, 0.2763, 0.527], ["O", 0.5064, 0.99, 0.9034], ["O", 0.0212, 0.3889, 0.666], ["Hf", 0.117, 0.8792, 0.8405], ["O", 0.9072, 0.2872, 0.8388], ["Hf", 0.8985, 0.8216, 0.7529], ["O", 0.053, 0.409, 0.7661], ["Zr", 0.8677, 0.376, 0.9038], ["O", 0.4871, 0.4677, 0.8978], ["Hf", 0.141, 0.1407, 0.9091], ["Zr", 0.3916, 0.4148, 0.7553], ["Zr", 0.1458, 0.3248, 0.7087], ["Zr", 0.4547, 0.7057, 0.5411], ["Zr", 0.8695, 0.1434, 0.7125], ["N", 0.3527, 0.3325, 0.5944], ["O", 0.3068, 0.2245, 0.8959], ["O", 0.485, 0.9517, 0.5019], ["O", 0.0373, 0.6721, 0.9623], ["O", 0.8721, 0.1526, 0.5711], ["O", 0.8543, 0.3773, 0.5752], ["N", 0.9007, 0.9411, 0.6966], ["N", 0.3471, 0.401, 0.4826], ["O", 0.6475, 0.5554, 0.8445], ["O", 0.0682, 0.1636, 0.9695], ["Hf", 0.0032, 0.4565, 0.6059], ["N", 0.7486, 0.5285, 0.7059], ["O", 0.2755, 0.5497, 0.7769], ["O", 0.3494, 0.743, 0.7058], ["N", 0.8752, 0.8611, 0.9708], ["O", 0.701, 0.3064, 0.8846], ["O", 0.2377, 0.9991, 0.946], ["O", 0.0961, 0.0451, 0.6187], ["O", 0.5399, 0.1772, 0.8386], ["O", 0.3378, 0.065, 0.5761], ["O", 0.3685, 0.3693, 0.9809], ["O", 0.8077, 0.0989, 0.7725], ["Zr", 0.9794, 0.9986, 0.5683], ["O", 0.064, 0.3127, 0.902], ["Hf", 0.2352, 0.1912, 0.6038], ["O", 0.772, 0.7129, 0.5057], ["Zr", 0.6552, 0.351, 0.7135], ["N", 0.8239, 0.9081, 0.5902], ["O", 0.2923, 0.75, 0.5083], ["O", 0.9937, 0.9403, 0.7929], ["O", 0.7255, 0.8698, 0.7717], ["O", 0.4497, 0.7223, 0.8804], ["Zr", 0.5074, 0.0051, 0.5685], ["Hf", 0.8951, 0.5287, 0.7468], ["Hf", 0.6983, 0.5804, 0.6479], ["O", 0.6045, 0.159, 0.5678], ["O", 0.8329, 0.3166, 0.7308], ["O", 0.5417, 0.2149, 0.9535], ["N", 0.9802, 0.7783, 0.8723], ["O", 0.463, 0.3175, 0.6962], ["N", 0.8848, 0.3527, 0.9738], ["N", 0.2696, 0.4714, 0.6957], ["Hf", 0.3193, 0.6566, 0.8319], ["O", 0.8608, 0.604, 0.6097], ["O", 0.0087, 0.0796, 0.5018], ["Zr", 0.4784, 0.8034, 0.6554], ["O", 0.7955, 0.2803, 0.4907], ["Zr", 0.4317, 0.4395, 0.6414], ["Zr", 0.3897, 0.8589, 0.7618], ["Zr", 0.3679, 0.8869, 0.9056], ["O", 0.7424, 0.0357, 0.9469], ["O", 0.9912, 0.4467, 0.4989], ["O", 0.5631, 0.9757, 0.6329], ["O", 0.123, 0.6251, 0.4677]]}, "structure_after_r2scan": {"lattice_angstrom": [[10.88, 0.0, 0.0], [0.0, 10.88, 0.0], [0.0, 0.0, 29.918]], "sites_fractional": [["Si", 0.9761, 0.0103, 0.4544], ["Si", 0.2862, 0.2988, 0.447], ["Si", 0.0314, 0.5209, 0.4518], ["Si", 0.2291, 0.7361, 0.4585], ["Si", 0.5327, 0.0083, 0.4575], ["Si", 0.7181, 0.2318, 0.4514], ["Si", 0.4649, 0.4964, 0.459], ["Si", 0.7945, 0.7784, 0.458], ["Si", 0.1255, 0.3774, 0.4053], ["Si", 0.3816, 0.1232, 0.4147], ["Si", 0.1241, 0.8868, 0.4152], ["Si", 0.3683, 0.6331, 0.4094], ["Si", 0.609, 0.3826, 0.4129], ["Si", 0.8653, 0.1338, 0.4056], ["Si", 0.6333, 0.8672, 0.4119], ["Si", 0.8823, 0.6295, 0.4106], ["Si", 0.9991, 0.2502, 0.3622], ["Si", 0.251, 0.003, 0.3666], ["Si", 0.0056, 0.7561, 0.365], ["Si", 0.2552, 0.504, 0.362], ["Si", 0.4995, 0.2516, 0.3646], ["Si", 0.7484, 0.9966, 0.363], ["Si", 0.502, 0.7505, 0.3647], ["Si", 0.7481, 0.5016, 0.3667], ["Si", 0.125, 0.125, 0.3182], ["Si", 0.375, 0.375, 0.3182], ["Si", 0.125, 0.625, 0.3182], ["Si", 0.375, 0.875, 0.3182], ["Si", 0.625, 0.125, 0.3182], ["Si", 0.875, 0.375, 0.3182], ["Si", 0.625, 0.625, 0.3182], ["Si", 0.875, 0.875, 0.3182], ["Si", 0.0, 0.0, 0.2727], ["Si", 0.25, 0.25, 0.2727], ["Si", 0.0, 0.5, 0.2727], ["Si", 0.25, 0.75, 0.2727], ["Si", 0.5, 0.0, 0.2727], ["Si", 0.75, 0.25, 0.2727], ["Si", 0.5, 0.5, 0.2727], ["Si", 0.75, 0.75, 0.2727], ["Si", 0.125, 0.375, 0.2273], ["Si", 0.375, 0.125, 0.2273], ["Si", 0.125, 0.875, 0.2273], ["Si", 0.375, 0.625, 0.2273], ["Si", 0.625, 0.375, 0.2273], ["Si", 0.875, 0.125, 0.2273], ["Si", 0.625, 0.875, 0.2273], ["Si", 0.875, 0.625, 0.2273], ["Si", 0.0, 0.25, 0.1818], ["Si", 0.25, 0.0, 0.1818], ["Si", 0.0, 0.75, 0.1818], ["Si", 0.25, 0.5, 0.1818], ["Si", 0.5, 0.25, 0.1818], ["Si", 0.75, 0.0, 0.1818], ["Si", 0.5, 0.75, 0.1818], ["Si", 0.75, 0.5, 0.1818], ["Si", 0.125, 0.125, 0.1364], ["Si", 0.375, 0.375, 0.1364], ["Si", 0.125, 0.625, 0.1364], ["Si", 0.375, 0.875, 0.1364], ["Si", 0.625, 0.125, 0.1364], ["Si", 0.875, 0.375, 0.1364], ["Si", 0.625, 0.625, 0.1364], ["Si", 0.875, 0.875, 0.1364], ["Si", 0.0036, 0.9986, 0.0905], ["Si", 0.2506, 0.2471, 0.09], ["Si", 0.0008, 0.5015, 0.0903], ["Si", 0.2472, 0.7488, 0.0908], ["Si", 0.5032, 0.002, 0.0901], ["Si", 0.7485, 0.2476, 0.0893], ["Si", 0.5058, 0.4978, 0.0903], ["Si", 0.7488, 0.7472, 0.0899], ["Si", 0.1252, 0.3743, 0.0453], ["Si", 0.3765, 0.1225, 0.0427], ["Si", 0.1221, 0.8693, 0.0429], ["Si", 0.3747, 0.6219, 0.0473], ["Si", 0.6297, 0.3768, 0.0411], ["Si", 0.8761, 0.1196, 0.0454], ["Si", 0.6333, 0.8826, 0.0441], ["Si", 0.871, 0.6195, 0.0436], ["Si", 0.9902, 0.2557, 0.0017], ["Si", 0.2749, 0.9685, 0.9996], ["Si", 0.9754, 0.7605, 0.9985], ["Si", 0.2719, 0.4788, 0.0012], ["Si", 0.4835, 0.2688, 0.9983], ["Si", 0.7869, 0.9737, 0.9952], ["Si", 0.489, 0.764, 0.0067], ["Si", 0.7867, 0.4668, 0.9934], ["O", 0.2717, 0.2126, 0.6684], ["O", 0.2555, 0.9935, 0.7131], ["O", 0.3826, 0.8595, 0.9821], ["O", 0.5012, 0.6128, 0.6499], ["O", 0.3971, 0.3608, 0.8289], ["O", 0.7169, 0.7734, 0.8762], ["Zr", 0.8566, 0.8904, 0.8984], ["O", 0.4002, 0.0518, 0.7793], ["O", 0.1568, 0.8222, 0.6395], ["Hf", 0.3394, 0.1738, 0.826], ["Hf", 0.6622, 0.7312, 0.8088], ["O", 0.3799, 0.8471, 0.5919], ["Hf", 0.9222, 0.1106, 0.8271], ["O", 0.876, 0.9039, 0.4687], ["O", 0.0218, 0.0281, 0.8795], ["N", 0.2458, 0.7901, 0.7931], ["Zr", 0.903, 0.732, 0.5606], ["O", 0.5969, 0.1451, 0.7374], ["O", 0.4828, 0.9446, 0.7029], ["O", 0.5581, 0.698, 0.9656], ["Hf", 0.2181, 0.6408, 0.7264], ["N", 0.7723, 0.0413, 0.8568], ["O", 0.2334, 0.5258, 0.951], ["Hf", 0.5852, 0.3856, 0.8397], ["N", 0.1109, 0.5901, 0.579], ["O", 0.7619, 0.1394, 0.6542], ["N", 0.2139, 0.5163, 0.8624], ["O", 0.9667, 0.5151, 0.8726], ["N", 0.0286, 0.6782, 0.7263], ["Zr", 0.1111, 0.9701, 0.6749], ["N", 0.1019, 0.3283, 0.5708], ["O", 0.6754, 0.7779, 0.666], ["O", 0.5309, 0.5861, 0.4951], ["O", 0.1516, 0.2096, 0.8302], ["O", 0.0527, 0.1625, 0.7046], ["Hf", 0.4077, 0.1229, 0.7152], ["O", 0.5453, 0.8923, 0.8073], ["O", 0.8255, 0.6571, 0.7779], ["O", 0.2314, 0.7633, 0.8833], ["N", 0.6312, 0.3976, 0.6366], ["O", 0.6283, 0.1196, 0.4691], ["Zr", 0.3261, 0.4144, 0.9044], ["O", 0.2713, 0.0057, 0.8613], ["Hf", 0.7211, 0.2527, 0.6011], ["Hf", 0.2436, 0.4654, 0.5488], ["O", 0.301, 0.2529, 0.758], ["O", 0.593, 0.7573, 0.5817], ["N", 0.5863, 0.4108, 0.7721], ["Hf", 0.7565, 0.9324, 0.6461], ["O", 0.36, 0.6046, 0.5673], ["Zr", 0.6153, 0.6304, 0.9072], ["N", 0.0566, 0.836, 0.5464], ["Hf", 0.2026, 0.7573, 0.5785], ["O", 0.7518, 0.5211, 0.942], ["Hf", 0.0817, 0.3862, 0.8347], ["Zr", 0.6409, 0.0459, 0.7932], ["O", 0.4859, 0.6847, 0.7875], ["Hf", 0.0902, 0.6387, 0.9005], ["Zr", 0.6366, 0.1294, 0.9029], ["Zr", 0.9443, 0.2811, 0.5281], ["O", 0.5141, 0.9917, 0.9033], ["O", 0.0277, 0.4247, 0.6725], ["Hf", 0.1282, 0.883, 0.8399], ["O", 0.9133, 0.2925, 0.8385], ["Hf", 0.9139, 0.8252, 0.7512], ["O", 0.0594, 0.4153, 0.7666], ["Zr", 0.8752, 0.3802, 0.9042], ["O", 0.4966, 0.4766, 0.8972], ["Hf", 0.1476, 0.1436, 0.9096], ["Zr", 0.4022, 0.4144, 0.7568], ["Zr", 0.1503, 0.3291, 0.7101], ["Zr", 0.4755, 0.7231, 0.5363], ["Zr", 0.8746, 0.1426, 0.7101], ["N", 0.3413, 0.3665, 0.5927], ["O", 0.3118, 0.2299, 0.8967], ["O", 0.5037, 0.9365, 0.5056], ["O", 0.0432, 0.6732, 0.9624], ["O", 0.8639, 0.1483, 0.5689], ["O", 0.8538, 0.3764, 0.5785], ["N", 0.9103, 0.9428, 0.6946], ["N", 0.3424, 0.408, 0.4817], ["O", 0.6602, 0.5592, 0.8444], ["O", 0.0725, 0.165, 0.97], ["Hf", 0.9972, 0.4676, 0.6087], ["N", 0.7536, 0.5339, 0.7007], ["O", 0.2866, 0.5485, 0.7793], ["O", 0.3541, 0.7468, 0.7037], ["N", 0.8798, 0.8624, 0.9714], ["O", 0.7083, 0.3085, 0.8855], ["O", 0.2434, 0.0022, 0.9472], ["O", 0.0971, 0.0673, 0.6157], ["O", 0.5469, 0.1758, 0.8389], ["O", 0.3302, 0.0994, 0.5686], ["O", 0.3737, 0.3711, 0.9818], ["O", 0.8209, 0.1057, 0.7721], ["Zr", 0.9863, 0.0028, 0.5663], ["O", 0.0642, 0.3126, 0.9027], ["Hf", 0.2317, 0.2152, 0.603], ["O", 0.7878, 0.7165, 0.5074], ["Zr", 0.6661, 0.3619, 0.7119], ["N", 0.8484, 0.8908, 0.5912], ["O", 0.2926, 0.7718, 0.5063], ["O", 0.0076, 0.9437, 0.7921], ["O", 0.7449, 0.8733, 0.7731], ["O", 0.4616, 0.7299, 0.88], ["Zr", 0.4907, 0.0213, 0.5684], ["Hf", 0.9112, 0.5322, 0.7374], ["Hf", 0.6919, 0.5879, 0.6429], ["O", 0.5909, 0.1718, 0.5682], ["O", 0.8419, 0.3195, 0.7269], ["O", 0.5449, 0.2177, 0.9533], ["N", 0.9924, 0.7828, 0.872], ["O", 0.4737, 0.3167, 0.6986], ["N", 0.8888, 0.3547, 0.975], ["N", 0.2823, 0.4739, 0.6974], ["Hf", 0.3335, 0.6603, 0.832], ["O", 0.8576, 0.6041, 0.6088], ["O", 0.0099, 0.0924, 0.5001], ["Zr", 0.4858, 0.8073, 0.6498], ["O", 0.7861, 0.2904, 0.4936], ["Zr", 0.4297, 0.4381, 0.6455], ["Zr", 0.4022, 0.8602, 0.7589], ["Zr", 0.3752, 0.89, 0.9067], ["O", 0.7468, 0.0388, 0.9478], ["O", 0.9994, 0.4392, 0.4951], ["O", 0.5769, 0.9733, 0.6255], ["O", 0.131, 0.6239, 0.4701]]}, "definitions": "The barrier for holes is the channel's valence edge less the insulator's, and that for electrons is the insulator's conduction edge less the channel's. By our own rule, the glass's valence edge passes over one filled level for every 20 anions, which in oxides usually puts it 0.2 to 0.7 eV under the highest, and with nitrogen can put it further. Its conduction edge passes over up to as many empty levels that are spread over fewer than ten atoms.", "run_times": ["r²SCAN and HSE06 on the channel's crystal in our DFT code (8 atoms): 26 s on 16 vCPUs (Intel Xeon).", "melt, quench and vibrations of the glass with PET-MAD, 6 runs (101 atoms): 2,020 to 2,096 s each on 4 vCPUs (AMD EPYC).", "r²SCAN relaxation of the glass in our DFT code, 6 runs (101 atoms): 279 to 682 s each on 16 vCPUs (AMD EPYC, Intel Xeon).", "levels of the glass in our DFT code, once with HSE06 and twice with dielectric-dependent PBE0, 6 runs (101 atoms): 320 to 596 s each on 16 vCPUs (AMD EPYC, Intel Xeon).", "melt and quench of the insulator on the channel with PET-MAD, 10 runs (215 atoms): 489 to 1,120 s each on 16 vCPUs (AMD EPYC, Intel Xeon).", "r²SCAN relaxation of the stack in our DFT code, 10 runs (215 atoms): 120 to 419 s each on 16 vCPUs (AMD EPYC)."]}